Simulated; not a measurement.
{"material": "amorphous SiO₂/largely crystalline HfO₂ with an oxide layer of 75% Ba and 25% Gd", "family": "dipole layers between amorphous silica and largely crystalline hafnia", "design": {"dopant": "Gd", "codopant": "Ba", "share": 75}, "added_cations_1e14_per_cm2": {"Ba": 5.44, "Gd": 1.81}, "method": "Learned potentials made this structure. NEP89 quenched the two films, and PET-MAD relaxed them, and then, with every mass set to 25 u, melted the middle of the stack at 5000 K, held it at 3200 K for 4.5 ps, cooled it to 1400 K in 9 ps and then to 100 K, and relaxed it. r²SCAN in VASP at 420 eV (PAW, Γ point, dipole correction) then relaxed it for up to 12 steps, towards 0.12 eV/Å. Atoms tagged 0 stayed where the potentials put them, and those tagged 2 moved as one body. A threshold shift is the vacuum step of a blank, which is the same stack with a layer of HfO₂, less this stack's. The learned potential is poor for open 4f shells, so it melted Y in place of Gd, and only the DFT relaxation tells the two apart. There Gd is trivalent, with its 4f electrons held in the core, so their levels are left out of the gap. Our DFT code has no PAW file of Eu, Gd or Yb with 4f in the core, so VASP calculated these cells. The undoped ones are our DFT code's.", "check_against_measurements": "This method missed its check: for six elements, differences between mean shifts were 0.32 V off, where 0.25 was allowed and predicting no change gives 0.44. That supports a large change's direction, and not its size. The other quantities are unchecked. No measured shift was compared for Ba. Measured with Gd alone, in other stacks: about −0.35 V from a cap of unknown dose, though +0.11 V without the gate's silicon overlayer (Caraveo-Frescas et al., Applied Physics Letters, 2012).", "limits": "There is no silicon channel, gate metal or fixed charge, and the layer was put at the interface by hand. The potentials have no explicit long-range electrostatics. PET-MAD's energies favour large dipoles more than r²SCAN's do, so it probably exaggerates differences between layers. The slab's free faces can set its gap. The melt's height is fixed by an assumed volume for each oxide, which the added thickness mostly repeats.", "note": "This is one small glass. Its step scatters from glass to glass by 0.6 to 1.2 V, depending on the layer, so only the mean of many is a prediction. A state's shares are of its weight inside VASP's PAW spheres, and another division would give other shares.", "zero_of_the_shifts": "The blank only adds HfO₂ to HfO₂, which should shift nothing, yet its vacuum step lies 0.26 ± 0.05 V from that of the stack with no layer, for an unknown cause. So the zero of these shifts is unsure by about that much, and those from the blank were mostly more negative than the measured ones.", "threshold_shift_of_all_cells_V": {"mean": -1.005, "standard_error": 0.079, "cells": 126, "mean_from_the_stack_with_no_layer": -0.74}, "r2SCAN": {"vacuum_step_hafnia_less_silica_eV": -0.664, "slab_gap_eV": 4.088, "highest_filled_state_shares": {"O": 0.92, "Si": 0.0, "Hf": 0.05, "Ba": 0.01, "Gd": 0.02}, "lowest_empty_state_shares": {"O": 0.14, "Si": 0.0, "Hf": 0.86, "Ba": 0.0, "Gd": 0.0}, "threshold_shift_V": -0.98, "largest_force_left_eV_per_angstrom": 0.165, "dopants": {"Ba": {"effective_coordination_number": 5.15, "oxygen_bond_angstrom": 2.703, "share_of_its_oxygens_on_Si": 0.56, "share_of_its_oxygens_on_Hf": 0.59}, "Gd": {"effective_coordination_number": 4.95, "oxygen_bond_angstrom": 2.259, "share_of_its_oxygens_on_Si": 0.36, "share_of_its_oxygens_on_Hf": 0.55}}, "Si_O_Si_bridges": 42, "oxygens_on_one_Si": 12, "O_O_bonds": 0}, "structure_from_the_learned_potentials": {"cell_angstrom": [10.5, 10.5, 29.0], "elements": "O Si Si O O Si Si O O Si O O Si O O O O O Si O O O O O O O O O Si O O Si O O O Si Si O O O Si O O O Si O O Si O O Si Si Si O Si O O O O Si O O Si Si Si O Si Si O O O O O O Hf O Hf Hf O O O O Hf Hf O Hf O O O O O O Hf Hf O O Hf Hf O O Hf O O Hf Hf O O O O Hf Hf O O Hf O O Hf O O O O O Hf O O Hf O Hf O Hf O O O O Hf O O O Hf O O O O Hf O Ba Ba O Gd O Ba O O Ba O Ba O Ba Gd O O", "tags": "01110100000101101000111101010101000000001111011110100011100101011101100111221122212122111222121122112212222111121121112212121211122222121122112111111111111111111", "positions_angstrom": [[0.079, 10.281, 7.428], [6.418, 3.92, 16.663], [8.832, 5.175, 10.522], [1.266, 3.889, 9.613], [1.404, 2.57, 7.224], [6.878, 3.624, 8.874], [5.028, 10.358, 6.792], [2.867, 2.865, 5.114], [10.083, 4.404, 7.447], [9.795, 4.608, 5.836], [2.537, 8.238, 8.196], [6.518, 3.653, 15.074], [1.362, 2.436, 5.602], [3.923, 4.541, 13.989], [3.394, 0.069, 13.166], [9.0, 10.304, 5.268], [7.871, 5.312, 11.789], [5.268, 10.115, 8.371], [1.043, 3.939, 8.024], [8.203, 4.44, 5.485], [8.802, 9.025, 8.796], [6.302, 5.173, 9.094], [9.543, 1.524, 12.461], [0.595, 8.609, 9.848], [4.459, 1.349, 6.488], [6.084, 2.187, 12.377], [0.972, 0.906, 5.212], [5.626, 7.835, 9.658], [0.024, 10.211, 5.79], [2.31, 4.671, 11.959], [4.045, 9.175, 6.259], [2.766, 1.226, 12.251], [6.815, 3.069, 7.268], [0.403, 8.743, 5.269], [2.076, 5.134, 7.629], [9.358, 0.05, 8.48], [3.682, 5.298, 7.851], [0.218, 3.483, 5.075], [10.279, 6.094, 5.386], [7.656, 1.917, 5.149], [5.331, 6.19, 9.973], [10.299, 4.981, 11.274], [1.409, 0.708, 11.475], [6.062, 2.478, 9.722], [0.621, 7.326, 6.009], [3.91, 5.616, 9.407], [3.812, 1.752, 11.085], [4.931, 9.333, 9.782], [3.384, 8.923, 10.393], [2.228, 7.192, 5.798], [10.284, 0.526, 11.43], [4.264, 2.882, 5.96], [7.805, 0.562, 6.014], [8.265, 0.832, 7.559], [2.497, 4.083, 13.481], [0.367, 6.624, 17.735], [8.379, 3.923, 9.532], [6.435, 10.212, 6.01], [4.238, 3.925, 7.217], [1.35, 5.05, 10.764], [4.31, 6.599, 7.097], [1.807, 6.589, 10.382], [3.308, 7.849, 6.807], [5.455, 1.629, 11.02], [2.128, 8.061, 9.724], [9.76, 0.733, 9.878], [7.058, 3.302, 5.697], [9.911, 7.842, 8.956], [5.313, 6.169, 11.547], [5.545, 3.432, 5.08], [0.199, 7.421, 7.593], [1.243, 4.624, 14.374], [2.38, 3.378, 16.555], [2.35, 2.451, 13.278], [4.412, 3.753, 22.399], [0.53, 3.756, 23.873], [5.653, 9.264, 19.59], [0.493, 2.087, 19.82], [5.828, 5.508, 21.916], [3.298, 5.503, 22.111], [2.972, 0.252, 23.922], [1.808, 3.717, 19.857], [7.076, 2.002, 23.499], [2.464, 8.652, 20.271], [8.549, 5.503, 22.111], [7.077, 9.001, 23.499], [9.774, 7.315, 20.251], [9.818, 1.914, 18.2], [4.549, 1.739, 18.026], [8.221, 7.251, 23.923], [5.781, 3.756, 23.871], [5.825, 2.006, 21.914], [0.824, 8.532, 16.781], [1.827, 9.0, 23.501], [7.241, 8.147, 19.124], [5.024, 4.318, 17.379], [1.827, 5.502, 23.502], [4.414, 7.253, 22.4], [7.381, 3.587, 19.729], [1.829, 7.2, 15.645], [1.827, 2.002, 23.499], [0.531, 0.256, 23.873], [2.077, 10.419, 16.321], [9.664, 3.753, 22.399], [9.663, 7.254, 22.4], [0.53, 7.257, 23.875], [0.576, 2.007, 21.916], [9.885, 3.925, 19.974], [9.671, 1.614, 15.144], [9.3, 0.029, 14.065], [0.853, 5.593, 19.562], [3.299, 9.002, 22.111], [7.544, 5.044, 17.168], [1.443, 5.298, 16.419], [8.222, 0.252, 23.922], [4.357, 7.714, 20.236], [3.331, 0.117, 17.902], [9.567, 9.071, 17.703], [2.972, 7.25, 23.924], [3.298, 2.005, 22.11], [2.499, 5.381, 18.172], [8.548, 9.003, 22.111], [8.747, 3.616, 18.185], [2.973, 3.752, 23.925], [1.98, 1.572, 18.572], [9.662, 0.254, 22.398], [3.881, 10.384, 20.093], [3.285, 3.468, 18.4], [10.29, 4.16, 16.856], [4.412, 0.254, 22.398], [5.78, 0.257, 23.872], [0.578, 5.507, 21.917], [8.549, 2.004, 22.109], [5.78, 7.256, 23.875], [9.022, 8.999, 19.55], [0.577, 9.006, 21.915], [1.913, 9.128, 18.476], [1.97, 6.872, 20.431], [7.077, 5.502, 23.501], [5.827, 9.006, 21.916], [10.37, 9.121, 15.03], [4.58, 3.51, 20.122], [8.223, 3.752, 23.924], [6.056, 2.187, 19.486], [6.792, 6.677, 14.147], [9.302, 3.769, 13.764], [5.456, 1.181, 14.63], [9.133, 6.604, 9.689], [5.922, 4.946, 13.273], [6.832, 0.351, 19.779], [6.002, 5.76, 19.392], [7.48, 9.927, 14.304], [4.933, 9.393, 17.73], [7.326, 8.066, 12.178], [9.922, 9.608, 12.206], [7.45, 7.863, 16.198], [9.944, 0.221, 20.311], [1.939, 8.479, 13.369], [0.792, 1.893, 16.511], [7.051, 2.564, 17.437], [5.637, 10.406, 10.822]]}, "structure_after_r2SCAN": {"cell_angstrom": [10.5, 10.5, 29.0], "elements": "O Si Si O O Si Si O O Si O O Si O O O O O Si O O O O O O O O O Si O O Si O O O Si Si O O O Si O O O Si O O Si O O Si Si Si O Si O O O O Si O O Si Si Si O Si Si O O O O O O Hf O Hf Hf O O O O Hf Hf O Hf O O O O O O Hf Hf O O Hf Hf O O Hf O O Hf Hf O O O O Hf Hf O O Hf O O Hf O O O O O Hf O O Hf O Hf O Hf O O O O Hf O O O Hf O O O O Hf O Ba Ba O Gd O Ba O O Ba O Ba O Ba Gd O O", "tags": "01110100000101101000111101010101000000001111011110100011100101011101100111221122212122111222121122112212222111121121112212121211122222121122112111111111111111111", "positions_angstrom": [[0.079, 10.281, 7.428], [6.95, 3.696, 16.48], [8.905, 5.149, 10.501], [1.292, 3.87, 9.603], [1.404, 2.57, 7.224], [6.935, 3.607, 8.868], [5.028, 10.358, 6.792], [2.867, 2.865, 5.114], [10.083, 4.404, 7.447], [9.795, 4.608, 5.836], [2.537, 8.238, 8.196], [6.931, 3.447, 14.884], [1.362, 2.436, 5.602], [4.08, 4.407, 13.917], [3.58, -0.008, 13.008], [9.0, 10.304, 5.268], [7.93, 5.269, 11.746], [5.268, 10.115, 8.371], [1.043, 3.939, 8.024], [8.203, 4.44, 5.485], [8.818, 9.022, 8.818], [6.347, 5.146, 9.099], [9.713, 1.479, 12.44], [0.629, 8.587, 9.847], [4.459, 1.349, 6.488], [6.147, 2.125, 12.324], [0.972, 0.906, 5.212], [5.669, 7.803, 9.606], [0.024, 10.211, 5.79], [2.418, 4.594, 11.9], [4.045, 9.175, 6.259], [2.89, 1.135, 12.128], [6.815, 3.069, 7.268], [0.403, 8.743, 5.269], [2.076, 5.134, 7.629], [9.358, 0.05, 8.48], [3.682, 5.298, 7.851], [0.218, 3.483, 5.075], [10.279, 6.094, 5.386], [7.656, 1.917, 5.149], [5.38, 6.173, 9.968], [10.371, 4.983, 11.27], [1.521, 0.615, 11.375], [6.155, 2.43, 9.686], [0.621, 7.326, 6.009], [3.954, 5.596, 9.402], [3.895, 1.7, 10.952], [4.986, 9.298, 9.769], [3.442, 8.879, 10.381], [2.228, 7.192, 5.798], [10.389, 0.471, 11.379], [4.264, 2.882, 5.96], [7.805, 0.562, 6.014], [8.265, 0.832, 7.559], [2.659, 3.955, 13.392], [1.004, 6.542, 17.564], [8.447, 3.905, 9.502], [6.435, 10.212, 6.01], [4.238, 3.925, 7.217], [1.42, 5.023, 10.759], [4.31, 6.599, 7.097], [1.861, 6.569, 10.387], [3.308, 7.849, 6.807], [5.537, 1.571, 10.963], [2.162, 8.042, 9.724], [9.802, 0.733, 9.86], [7.058, 3.302, 5.697], [9.934, 7.84, 8.963], [5.375, 6.175, 11.542], [5.545, 3.432, 5.08], [0.199, 7.421, 7.593], [1.431, 4.466, 14.329], [2.909, 3.219, 16.323], [2.467, 2.333, 13.181], [5.028, 3.555, 22.132], [1.146, 3.558, 23.606], [6.211, 9.062, 19.364], [1.055, 1.89, 19.578], [6.444, 5.31, 21.649], [3.914, 5.305, 21.844], [3.588, 0.054, 23.654], [2.352, 3.52, 19.596], [7.692, 1.804, 23.232], [3.009, 8.438, 20.051], [9.165, 5.306, 21.844], [7.693, 8.804, 23.232], [10.342, 7.132, 20.009], [10.355, 1.714, 17.987], [5.088, 1.538, 17.778], [8.837, 7.054, 23.656], [6.397, 3.558, 23.604], [6.441, 1.808, 21.646], [1.334, 8.399, 16.607], [2.443, 8.803, 23.234], [7.779, 7.929, 18.929], [5.558, 4.107, 17.184], [2.443, 5.304, 23.234], [5.03, 7.056, 22.133], [7.911, 3.388, 19.522], [2.247, 7.077, 15.394], [2.443, 1.804, 23.232], [1.147, 0.058, 23.605], [2.667, 10.246, 16.107], [10.28, 3.555, 22.132], [10.279, 7.057, 22.132], [1.146, 7.06, 23.608], [1.192, 1.809, 21.648], [10.432, 3.694, 19.815], [10.029, 1.561, 15.068], [9.586, -0.033, 14.033], [1.41, 5.379, 19.331], [3.915, 8.804, 21.844], [8.113, 4.793, 16.918], [1.981, 5.194, 16.265], [8.838, 0.054, 23.655], [4.936, 7.519, 19.988], [3.895, -0.088, 17.704], [10.087, 8.872, 17.535], [3.588, 7.052, 23.656], [3.914, 1.807, 21.843], [3.093, 5.195, 17.962], [9.164, 8.806, 21.844], [9.292, 3.393, 18.027], [3.589, 3.554, 23.658], [2.536, 1.364, 18.338], [10.278, 0.056, 22.131], [4.45, 10.178, 19.842], [3.818, 3.264, 18.162], [10.907, 4.105, 16.968], [5.028, 0.056, 22.131], [6.396, 0.06, 23.605], [1.194, 5.31, 21.65], [9.165, 1.806, 21.842], [6.396, 7.058, 23.607], [9.541, 8.812, 19.37], [1.193, 8.808, 21.648], [2.491, 8.931, 18.249], [2.546, 6.665, 20.169], [7.693, 5.304, 23.234], [6.443, 8.808, 21.649], [10.816, 9.14, 14.903], [5.138, 3.295, 19.873], [8.839, 3.554, 23.656], [6.607, 1.982, 19.258], [6.953, 6.636, 14.112], [9.482, 3.696, 13.766], [5.625, 1.077, 14.569], [9.177, 6.585, 9.68], [6.099, 4.875, 13.23], [7.393, 0.144, 19.531], [6.509, 5.557, 19.145], [7.774, 9.848, 14.308], [5.517, 9.2, 17.484], [7.469, 8.045, 12.161], [10.01, 9.554, 12.138], [7.727, 7.842, 16.138], [10.539, 0.017, 20.066], [2.211, 8.363, 13.197], [1.342, 1.7, 16.257], [7.579, 2.345, 17.246], [5.734, 10.353, 10.794]]}, "run_times": ["melt and quench of 2 cells with the learned potential PET-MAD, 64 runs (161 atoms): 1,948 to 7,378 s each on 4 vCPUs (AMD EPYC, Intel Xeon).", "r²SCAN relaxation in VASP, 126 runs (161 atoms): 1,208 to 7,001 s each on 16 vCPUs (AMD EPYC, Intel Xeon).", "HSE06 single point in VASP, 4 runs (161 atoms): 1,937 to 2,268 s each on 16 vCPUs (AMD EPYC)."]}